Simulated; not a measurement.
{"formula": "RbNpSnTe3", "space_group": "P2_1/m", "property": "refractive index and optical absorption", "method": {"name": "r²SCAN+rVV10 by independent particles, moved to HSE06's gap, without excitons, local fields, phonons or spin–orbit coupling", "program": "dft", "known_error": "In our test on PbTe, whose gap spin–orbit coupling nearly closes, this method falsely made it a solar cell of 28% efficiency."}, "notes": ["Spin–orbit coupling, which is left out, splits a partly filled f shell, and may change the gap and this spectrum markedly.", "The onsets share the error of HSE06's gap. We have no test on such magnets, and in our tests on four magnetic dioxides of actinides HSE06 missed the measured gap by 0.3 eV on average.", "Coordinates of k are in the reciprocal axes of the conventional cell.", "The remaining notes are on the crystal's structure and ground state.", "A partly filled 5f shell has several states in r²SCAN, and a calculation can end in one that is up to 0.1 eV per atom above the lowest, with another gap and another ranking of the magnetic orders.", "The ground state's moments on neptunium are the spins alone, without the orbital moments that spin–orbit coupling brings. The real moments on neptunium, and their order, may be quite different, or they may vanish.", "The ground state's two gaps alone don't show whether spin–orbit coupling has inverted the bands.", "With moments on an open 5f shell, the gap in r²SCAN+rVV10 was typically one to two thirds of HSE06's in our tests, both without spin–orbit coupling, which may narrow them.", "With spin–orbit coupling a gap in r²SCAN+rVV10 is usually too narrow, unless the bands are inverted, so it needn't be nearer the real one than the gap without.", "r²SCAN+rVV10 can choose the wrong magnetic order, or give one to a crystal that really has none."], "caution": "Some of these results are doubtful; see the notes after them.", "values": {"refractive_index_at_long_wavelengths": 2.84, "electronic_permittivity": 8.06, "refractive_index_at_589_nm": 3.54, "refractive_index_at_589_nm_by_polarisation": {"at 18° from c": 2.87, "at 37° from a": 3.31, "along b": 4.3}, "birefringence_at_long_wavelengths": 0.619, "birefringence_at_589_nm": 1.426, "abbe_number": null, "onset_of_direct_absorption_at_1_per_μm_eV": 1.61, "onset_above_band_gap_eV": 0.46, "onset_of_direct_absorption_at_10_per_μm_eV": 2.03, "direct_absorption_at_589_nm_per_μm": 12, "efficiency_of_an_ideal_solar_cell_0.5_μm_thick_by_direct_absorption_percent": 23.1}, "structure": {"cell": {"a": 9.399, "b": 4.475, "c": 11.861, "beta": 108.42}, "sites": [["Rb", "2e", 0.2265, 0.25, 0.2749], ["Np", "2e", 0.6373, 0.25, 0.1593], ["Sn", "2e", 0.128, 0.25, 0.5536], ["Te", "2e", 0.1095, 0.25, 0.7882], ["Te", "2e", 0.609, 0.25, 0.8897], ["Te", "2e", 0.6554, 0.25, 0.4332]], "relaxed_in": "r²SCAN+rVV10", "starting_structure": "a calculated one from the Alexandria database"}, "ground_state": {"method": "r²SCAN+rVV10", "program": "dft", "energy_above_hull_meV_per_atom": 32, "magnetic_order": "ferromagnetic", "kind_of_order_is_decided_in_this_method": false}, "notes_on_the_results": {"notes": ["Spin–orbit coupling takes much of r²SCAN+rVV10's gap, so this spectrum, which lacks it, may be far from the real one.", "Every transition is moved up by 0.60 eV, which makes the least direct gap 1.17 eV, as in HSE06. The band gap in HSE06 is 1.15 eV, and without a phonon or the flip of a spin nothing is absorbed between the two.", "The transition across r²SCAN+rVV10's least direct gap, at the zone-boundary point k = (0, 0, 0.5), is weak: its Kane energy 2|p|²/m is 0.11 eV, as a mean over polarisations. That is summed over the 2 transitions within about 0.03 eV of the lowest. The first transition at that point whose mean Kane energy is 1 eV or more lies 0.51 eV higher.", "Direct absorption that is under 1 per μm, but can still matter in a thick piece, begins at the least direct gap of 1.17 eV.", "Some polarisation reaches 1 per μm at 1.39 eV, and at 1.92 eV all of them do, a spread of 0.52 eV. The first polarisation lies at 4° from b and the last at 9° from c, 89° apart. In between, the strongest absorption falls back to 0.50 per μm, at 1.56 eV.", "Up to 8 eV, the mean ε₂, smoothed by 0.1 eV, has peaks of 7.7 at 2.5 eV and 9.1 at 4.2 eV.", "Light of 589 nm lies above the direct gap, so the index there is the real part of a complex one, which we haven't tested and which can change fast with the wavelength. The mean index doesn't rise from 656 nm to 486, where it is 3.27 and 2.79, so it has no Abbe number.", "Sunlight (AM1.5G) offers 42.5 mA/cm² above the band gap of 1.15 eV, of which a film 500 nm thick on a mirror, with no reflection at its front, absorbs 29.7. With only the radiative loss of a perfect absorber with that gap, a film's efficiency would be 23.1%. That is as uncertain as the absorption near the edge.", "The shift exceeds the gap that it corrects, so the strength of the absorption near the edge is uncertain. Where that absorption is strong, the index is uncertain too, even at long wavelengths. In a magnet one shift for all transitions is crude, and those within an ion's own shell, which colour many such crystals, are missing. With Np, spin–orbit coupling could lower the edge by anything from almost nothing to about 1.2 eV, and no value from this spectrum is corrected for that. If p, d or f levels of Np and Te form a band edge, spin–orbit coupling mixes them, which can brighten a weak or forbidden transition, though not one that parity forbids, and can shrink the spread between polarisations. r²SCAN+rVV10 misplaces the f levels of Np, so the transitions from or to them are unreliable.", "The remaining notes are on the crystal's structure and ground state.", "The magnetic order is undecided, since an order that lay near or below parallel spins in rougher runs has no final run on this structure."]}, "run_times": {"this_property": ["HSE06 single point with band energies, 2 runs (12 atoms, 20 k-points, bands at 6 k-points, spin-polarised): 23 to 93 min each on 16 vCPUs.", "PBEsol+U single point, 2 runs (12 atoms, 8 k-points, spin-polarised): 26 s to 8.3 min each on 4 vCPUs (Intel Xeon).", "PBEsol+U search for the lowest filling of the orbitals (12 atoms, 8 k-points, spin-polarised, light settings): 7.8 min on 4 vCPUs (Intel Xeon).", "r²SCAN+rVV10 single point with independent-particle optics, with its SCF unconverged (12 atoms, 84 k-points, 104 empty bands, spin-polarised): 8.4 min on 16 vCPUs (Intel Xeon).", "r²SCAN+rVV10 single point with independent-particle optics (12 atoms, 84 k-points, 104 empty bands, k·p interpolation between the k-points, spin-polarised): 32 min on 32 vCPUs (Intel Xeon).", "r²SCAN+rVV10 single point with independent-particle optics (12 atoms, 84 k-points, 1 k-point for the optics, 46 empty bands, spin-polarised): 33 min on 16 vCPUs (Intel Xeon).", "Together these used 60 vCPU-hours."]}}